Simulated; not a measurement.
{"formula": "LiBa2AgO4", "space_group": "P4/mmm", "property": "effective masses", "method": {"name": "r²SCAN without spin–orbit coupling or phonons, as the bare bands' conductivity masses, averaged over each edge's carriers at 300 K", "program": "The DFT code and BoltzTraP2 26.3.1", "known_error": "We have no test on the edges of a gap that may lie between d levels, whose masses depend strongly on the functional."}, "notes": ["A carrier's mass is the harmonic mean over directions.", "The distance to the next band is the least at one k-point, among the states within 0.1 eV of the edge.", "The remaining notes are on the crystal's structure and ground state.", "In our tests on oxides and fluorides of Cu or Ag that is beyond divalent, the gap in r²SCAN was typically 45 to 65% narrower than HSE06's, which may itself be too wide."], "caution": "Some of these results are doubtful; see the notes after them.", "values": {"electron_mass_mₑ": 1.1, "electron_masses_by_direction_mₑ": {"in the ab plane": 0.79, "along c": 11}, "electron_density_of_states_mass_mₑ": 1.8, "effective_density_of_conduction_states_at_300_K_per_cm3": 6e+19, "conduction_bottom_at": "M", "distance_to_the_next_conduction_band_eV": 3.55, "hole_mass_mₑ": 1.9, "hole_masses_by_direction_mₑ": {"in the ab plane": 2.1, "along c": 1.6}, "hole_density_of_states_mass_mₑ": 1.8, "effective_density_of_valence_states_at_300_K_per_cm3": 6.2e+19, "valence_top_at": "M", "distance_to_the_next_valence_band_eV": 0.31}, "structure": {"cell": {"a": 5.87, "c": 3.711}, "sites": [["Li", "1a", 0, 0, 0], ["Ag", "1c", 0.5, 0.5, 0], ["Ba", "2e", 0, 0.5, 0.5], ["O", "4j", 0.2552, 0.2552, 0]], "relaxed_in": "r²SCAN", "starting_structure": "a calculated one, made by putting other elements into a structure from the Materials Project or the Crystallography Open Database and relaxing it with the learned potential PET-OMat"}, "ground_state": {"method": "r²SCAN", "program": "dft", "energy_above_hull_meV_per_atom": 30, "magnetic_order": "none"}, "notes_on_the_results": {"notes": ["The gap of these bands, 0.96 eV, is well under HSE06's with spin–orbit coupling, 2.17, so their edges may be other states than the real ones, or have other shapes."]}, "run_times": {"this_property": ["r²SCAN single point with band energies (8 atoms, 72 k-points, bands at 54 k-points): 6 s on 4 vCPUs (AMD EPYC).", "r²SCAN single point with band energies, 4 runs (8 atoms, 72 k-points): from 7 s (bands at 249 k-points) to 11 s (bands at 320 k-points) on 16 vCPUs (Intel Xeon), summing to 34 s.", "BoltzTraP2, band interpolation and Boltzmann transport (8 atoms, 5 bands, 522 irreducible k-points): 6 s on 4 vCPUs (AMD EPYC).", "Together these used 9.9 vCPU-minutes."]}}